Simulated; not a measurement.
{"formula": "Hf2(CN2)N2", "space_group": "P-3m1", "property": "self-trapping of a carrier as a small polaron", "of": {"carrier": "hole"}, "method": {"name": "r²SCAN supercell at one k-point, searched from several distortions in PBEsol, with the carrier's self-interaction avoided by taking its energy from an orbital of the distorted, neutral cell and its forces from a run with a twentieth of it", "program": "VASP 6.6.1, with our DFT code for the permittivities", "known_error": "In 34 cases in oxides and halides, of which only three were free holes, it agreed with measurement on whether a carrier traps itself."}, "notes": ["The supercell has 63 atoms, and its images lie 10.1 Å apart. In that cell, at one mean-value k-point, away from Γ, VASP relaxed three starting distortions with PBEsol, in which none bound the hole, and then the likeliest of them with r²SCAN. In r²SCAN, at that k-point, the undistorted cell's highest filled orbital is 82% on N and 18% on Hf, counting only what lies within spheres about the atoms.", "A starting distortion around a single atom was calculated for N and Hf, and for no other element.", "The values leave out spin–orbit coupling.", "The remaining notes are on the crystal's structure and ground state.", "The gap in r²SCAN is typically 20 to 30% too narrow, by our tests."], "values": {"trapping_energy_eV": 0.0}, "structure": {"cell": {"a": 3.515, "c": 8.04}, "sites": [["Hf", "2d", "1/3", "2/3", 0.3358], ["C", "1a", 0, 0, 0], ["N", "2c", 0, 0, 0.1524], ["N", "2d", "1/3", "2/3", 0.6057]], "relaxed_in": "r²SCAN", "starting_structure": "a calculated one, made by putting other elements into a structure from the Materials Project or the Crystallography Open Database and relaxing it with the learned potential PET-OMat"}, "ground_state": {"method": "r²SCAN", "program": "our DFT code", "energy_above_hull_meV_per_atom": 0, "magnetic_order": "none"}, "notes_on_the_results": {"notes": ["No self-trapped hole was found. From the likeliest starting structure it spread too far to count as localised in both functionals, even when the forces that it exerts on the atoms were artificially increased. So the trapping energy is given as 0. A large polaron, wider than the cell, isn't ruled out."]}, "run_times": {"this_property": ["Our DFT code, r²SCAN single point (7 atoms, 144 k-points): 6 s on 4 vCPUs (AMD EPYC).", "Our DFT code, r²SCAN DFPT Γ-point phonons, permittivity and Born charges with their ground state (7 atoms, 144 k-points, further k-points of its own for the field's response): 16 s on 16 vCPUs (AMD EPYC).", "pydefect, finite-size charge corrections: 4 s on 4 vCPUs (AMD EPYC)."]}}